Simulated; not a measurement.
{"formula": "SmAgAs2", "space_group": "Pnma", "property": "plasma frequency and Fermi velocity", "method": {"name": "r²SCAN", "program": "Our DFT code and BoltzTraP2 26.3.1", "known_error": "In our tests on 28 metals, its plasma frequencies missed the measured ones by 13% in the median and were mostly too high, most of all in the magnets Fe and FeSn, at 1.7 and 2.6 times the measured."}, "notes": ["BoltzTraP2 interpolated the bands from 798 irreducible k-points. The sums over the Fermi surface are at 300 K, without spin–orbit coupling. The plasma frequency is Drude's, unscreened. All electrons are taken to have one mean free path λ, which isn't calculated. Correlations that make electrons heavier are left out.", "The remaining notes are on the crystal's structure and ground state.", "Sm is calculated as trivalent, with its 4f electrons held in the core, so their moment and levels are left out. Its PAW file is pslibrary's, regenerated with an added f projector that was set by agreement with VASP."], "structure": {"cell": {"a": 21.194, "b": 3.994, "c": 4.03}, "sites": [["Sm", "4c", 0.1143, 0.25, 0.2287], ["Ag", "4c", 0.2501, 0.25, 0.7272], ["As", "4c", 0.0017, 0.25, 0.7024], ["As", "4c", 0.3402, 0.25, 0.2281]], "relaxed_in": "r²SCAN", "starting_structure": "a calculated one from the Materials Project"}, "values": {"plasma_frequency_eV": 2.39, "rms_fermi_velocity_1e5_m_per_s": 6.37, "resistivity_times_mean_free_path_1e-16_ohm_m2": 58.7, "lowest_plasma_frequency_eV": 0.72, "highest_plasma_frequency_eV": 3.38, "resistivity_times_mean_free_path_along_best_axis_1e-16_ohm_m2": 31.6, "resistivity_times_mean_free_path_along_worst_axis_1e-16_ohm_m2": 553}, "ground_state": {"method": "r²SCAN", "program": "our DFT code", "energy_above_hull_meV_per_atom": 5, "magnetic_order_without_4f_moments": "none"}, "notes_on_the_results": {"notes": ["The plasma frequency is 3.38 eV along b, 2.27 along c and 0.72 along a, with a root mean square of 2.39. On their own k-mesh, these sums have 0.11 states per eV and atom at the Fermi level.", "The resistivity times λ is 31.6 × 10⁻¹⁶ Ω m² along b, 56.7 along c and 553 along a, with a harmonic mean of 58.7."]}, "run_times": {"this_property": ["Our DFT code, r²SCAN single point with band energies, 7 runs (16 atoms, 128 k-points): from 19 s (bands at 60 k-points) to 65 s (bands at 798 k-points) on 16 vCPUs (AMD EPYC), summing to 4.4 min.", "BoltzTraP2, band interpolation and Boltzmann transport, 4 runs (16 atoms, 8 bands): from 5 s (60 irreducible k-points) to 10 s (798 irreducible k-points) on 4 vCPUs (AMD EPYC), summing to 26 s.", "Together these used 72 vCPU-minutes."]}}